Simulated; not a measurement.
{"formula": "SrTe", "space_group": "Fm-3m", "property": "point defect", "of": {"defect": "Na on Sr's site"}, "method": {"name": "HSE06 supercell at one k-point, with the atoms held where r²SCAN+rVV10 left them after a search in PBEsol, and corrected for its size", "program": "VASP 6.6.1, with our DFT code for the band gap and the permittivities, and pydefect 0.10.1 for the correction", "known_error": "Only two deep acceptors' levels were checked, which were 0.06 and 0.13 eV deeper than measured; it binds localised holes less deeply than our study in r²SCAN, by up to 2 eV in the widest gaps."}, "notes": ["Charges from +1 to −1 were calculated, in a supercell of 54 atoms whose images lie 14.1 Å apart. There, at one mean-value k-point, away from Γ, VASP relaxed ten defect structures with PBEsol, and then, with r²SCAN+rVV10, the best at each charge that the defect held. A relaxation stops, often at its first step in the second functional, once it is predicted to gain under 4 meV more in the first or 8 meV in the second, and that gain is counted. One that runs out of steps may have up to 50 meV left. The size correction (after Kumagai and Oba) uses a static permittivity of 10.2.", "Only the nearest neighbours are listed, so longer bonds may be left out.", "The remaining notes are on the crystal's structure and ground state.", "The gap in r²SCAN+rVV10 is typically 20 to 30% too narrow, by our tests.", "With spin–orbit coupling a gap in r²SCAN+rVV10 is usually too narrow, so it needn't be nearer the real one than the gap without."], "caution": "Some of these results are doubtful; see the notes after them.", "structure": {"cell": {"a": 6.666}, "sites": [["Sr", "4a", 0, 0, 0], ["Te", "4b", 0.5, 0.5, 0.5]], "relaxed_in": "r²SCAN+rVV10", "starting_structure": "a calculated one from the Materials Project"}, "values": {"host_band_gap_eV": 2.45, "stable_charges": [0, -1], "further_charges_may_be_stable": true, "transition_levels": [{"charges": "0/-1", "above_valence_band_eV": 0.08, "below_conduction_band_eV": 2.37, "kind": "shallow acceptor"}]}, "ground_state": {"method": "r²SCAN+rVV10", "program": "our DFT code", "energy_above_hull_meV_per_atom": 0, "magnetic_order": "none"}, "notes_on_the_results": {"notes": ["VASP then ran HSE06 on two of the defect's structures and on the perfect cell, with the atoms held. Those are the states that were stable in r²SCAN or might become so, and the hybrid hasn't tested any other charge. The valence-band top is the perfect cell's highest level, moved by r²SCAN's step from its k-point to the true top, and the gap of 2.4 eV is HSE06's by our DFT code. These values leave out spin–orbit coupling, which narrows the ground state's gap by 0.27 eV.", "As the Fermi level rises through the gap, the defect's charge goes from 0 to −1. (0/−1) is shallow: no deeper state of its hole was found, and a hydrogen-like model with a calculated band mass of 0.59 free-electron masses binds it by roughly 0.077 eV. No positive state was found to be stable in the gap (but no starting structure put a second hole into the first one's distortion).", "Counting from the valence-band top, the study from r²SCAN+rVV10's energies, in the same gap, has (0/−1) at 0.22 eV. That study's energy at a charge of 0 isn't plain r²SCAN's, whose self-interaction tends to spread a carrier. The trapped hole's energy is taken from its orbital, as calculated in the same structure without that carrier.", "At a charge of −1, it has 6 Te at 3.34 to 3.38 Å, where Sr had 6 Te at 3.33 Å.", "A shallow level's depth isn't the hybrid's own, since the model takes its mass and permittivity from the study in r²SCAN. HSE06 often makes so wide a gap too narrow, by a few tenths of an eV or, in the widest, by over 2 eV, so levels may lie further from one edge or both than is given, and one just inside the true gap may be missed."]}, "run_times": {"this_property": ["Our DFT code, r²SCAN single point, 2 runs (2 atoms): 5 s (8×8×8 k-mesh) and 6 s (5×5×5 k-mesh) on 4 vCPUs (AMD EPYC).", "Our DFT code, r²SCAN single point with band energies, 4 runs (2 atoms): from 4 s (5×5×5 k-mesh, bands at 6 k-points) to 6 s (5×5×5 k-mesh, bands at 12 k-points) on 4 vCPUs (AMD EPYC), summing to 21 s.", "Our DFT code, HSE06 single point with band energies (2 atoms, 5×5×5 k-mesh, bands at 1 k-point): 5 s on 16 vCPUs (AMD EPYC).", "Our DFT code, r²SCAN DFPT Γ-point phonons, permittivity and Born charges with their ground state (2 atoms, 6×6×6 k-mesh, further k-points of its own for the field's response): 11 s on 4 vCPUs (AMD EPYC).", "pydefect, finite-size charge corrections, 13 runs: 2 to 3 s each on 4 vCPUs (AMD EPYC), summing to 35 s.", "Its runs, timed or not, include those on the perfect crystal, and the semilocal search for the defect's structures."]}}